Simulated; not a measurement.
{"material": "amorphous SiO₂/largely crystalline HfO₂ with an oxide layer of 75% Ti and 25% Pr", "family": "dipole layers between amorphous silica and largely crystalline hafnia", "design": {"dopant": "Ti", "codopant": "Pr", "share": 25}, "added_cations_1e14_per_cm2": {"Pr": 1.81, "Ti": 5.44}, "method": "Learned potentials made this structure. NEP89 quenched the two films, and PET-MAD relaxed them, and then, with every mass set to 25 u, melted the middle of the stack at 5000 K, held it at 3200 K for 4.5 ps, cooled it to 1400 K in 9 ps and then to 100 K, and relaxed it. r²SCAN in our DFT code at 500 eV (PAW, Γ point, dipole correction) then relaxed it for up to 12 steps, towards 0.12 eV/Å. Atoms tagged 0 stayed where the potentials put them, and those tagged 2 moved as one body. The undoped stacks' and crystalline oxides' values were calculated beforehand in our DFT code, with the same PAW files. A threshold shift is the vacuum step of a blank, which is the same stack with a layer of HfO₂, less this stack's. The learned potential is poor for open 4f shells, so it melted La in place of Pr, and only the DFT relaxation tells the two apart. There Pr is trivalent, with its 4f electrons held in the core, so their levels are left out of the gap.", "check_against_measurements": "This method missed its check: for six elements, differences between mean shifts were 0.32 V off, where 0.25 was allowed and predicting no change gives 0.44. That supports a large change's direction, and not its size. The other quantities are unchecked. No measured shift was compared for Pr. Measured with Ti alone, in other stacks: about +0.25 V for 1 nm of its oxide (Maeng et al., Applied Physics Letters 96, 082905, 2010).", "limits": "There is no silicon channel, gate metal or fixed charge, and the layer was put at the interface by hand. The potentials have no explicit long-range electrostatics. PET-MAD's energies favour large dipoles more than r²SCAN's do, so it probably exaggerates differences between layers. The slab's free faces can set its gap. The melt's height is fixed by an assumed volume for each oxide, which the added thickness mostly repeats.", "note": "This is one small glass. Its step scatters from glass to glass by 0.6 to 1.2 V, depending on the layer, so only the mean of many is a prediction. A state's shares are as our DFT code divides it among the atoms, and another division would give other shares.", "caution": "Some of these results are doubtful; see the notes after them.", "zero_of_the_shifts": "The blank only adds HfO₂ to HfO₂, which should shift nothing, yet its vacuum step lies 0.26 ± 0.05 V from that of the stack with no layer, for an unknown cause. So the zero of these shifts is unsure by about that much, and those from the blank were mostly more negative than the measured ones. This layer's mean shift is negative from the blank and positive from the stack with no layer, so the calculation doesn't show which way it moves a threshold.", "threshold_shift_of_all_cells_V": {"mean": -0.144, "standard_error": 0.068, "cells": 127, "mean_from_the_stack_with_no_layer": 0.122}, "r2SCAN": {"vacuum_step_hafnia_less_silica_eV": -1.463, "slab_gap_eV": 2.969, "highest_filled_state_shares": {"O": 0.95, "Si": 0.0, "Hf": 0.05, "Ti": 0.0, "Pr": 0.0}, "lowest_empty_state_shares": {"O": 0.21, "Si": 0.01, "Hf": 0.02, "Ti": 0.74, "Pr": 0.02}, "threshold_shift_V": -0.082, "largest_force_left_eV_per_angstrom": 0.406, "dopants": {"Pr": {"effective_coordination_number": 4.8, "oxygen_bond_angstrom": 2.399, "share_of_its_oxygens_on_Si": 0.55, "share_of_its_oxygens_on_Hf": 0.55}, "Ti": {"effective_coordination_number": 4.25, "oxygen_bond_angstrom": 1.86, "share_of_its_oxygens_on_Si": 0.41, "share_of_its_oxygens_on_Hf": 0.55}}, "Si_O_Si_bridges": 38, "oxygens_on_one_Si": 20, "O_O_bonds": 0}, "structure_from_the_learned_potentials": {"cell_angstrom": [10.5, 10.5, 29.0], "elements": "O Si Si Si O O O Si O O O O O O O Si O O Si Si O O Si O O Si O O Si O Si O Si O Si O O O Si O O O O O Si Si O O O Si O O O O Si O O Si O O O O O Si O Si O Si Si Si O O O O O Hf O Hf O O Hf Hf Hf Hf Hf O O O Hf O O O O Hf O Hf O O O O O O O O O O O O O Hf O Hf Hf O Hf Hf O O O O Hf Hf O O O Hf O O Hf O Hf Hf Hf O O O Hf O O O O Hf O O Ti O Ti Ti Ti O Pr O O O Pr Ti O O O O O O O O O Ti O", "tags": "11101010011010101100010010001110100001111110111101101010100001010011101011112111111121212122222122121222122212212221111121112221112222112212212111111111111111111111111", "positions_angstrom": [[0.364, 1.11, 15.565], [5.122, 7.116, 16.392], [2.957, 5.07, 11.778], [6.634, 8.382, 7.414], [4.938, 0.185, 13.235], [3.826, 2.789, 8.729], [10.395, 1.434, 12.098], [9.465, 2.589, 8.181], [0.504, 2.255, 7.718], [9.313, 8.469, 10.381], [4.43, 8.76, 10.344], [0.215, 10.23, 7.675], [4.732, 7.881, 12.807], [9.564, 5.928, 5.994], [2.102, 0.334, 13.502], [0.152, 10.073, 6.04], [9.828, 6.399, 13.325], [6.664, 4.557, 11.299], [8.408, 1.641, 5.745], [4.251, 2.934, 7.189], [5.741, 6.997, 7.416], [3.399, 2.435, 13.561], [5.97, 5.375, 7.336], [7.142, 5.053, 6.273], [6.219, 6.96, 10.36], [5.689, 0.572, 6.007], [8.088, 7.968, 6.87], [10.138, 7.206, 8.305], [9.61, 2.616, 11.392], [1.633, 5.276, 12.71], [6.957, 5.565, 10.094], [8.391, 1.663, 7.379], [3.032, 2.367, 10.078], [6.766, 9.087, 8.856], [2.854, 0.858, 6.052], [1.548, 0.157, 5.38], [4.211, 0.313, 5.337], [1.724, 1.388, 9.781], [9.69, 7.026, 9.837], [7.66, 4.178, 13.673], [2.677, 3.793, 10.809], [8.341, 6.572, 15.608], [9.952, 4.132, 11.82], [4.683, 4.481, 6.89], [8.569, 0.109, 18.474], [3.705, 7.924, 11.555], [6.714, 9.3, 11.571], [9.464, 2.374, 9.773], [3.076, 2.492, 6.127], [7.027, 3.446, 12.388], [0.332, 6.385, 10.8], [6.43, 4.784, 8.772], [8.507, 5.917, 9.917], [9.149, 4.119, 7.785], [6.059, 8.574, 10.272], [2.651, 0.53, 7.663], [3.336, 6.432, 10.999], [9.586, 7.378, 6.771], [9.504, 0.503, 5.346], [8.792, 3.213, 5.346], [6.974, 1.133, 5.156], [3.988, 1.552, 11.109], [6.045, 9.573, 6.501], [4.499, 1.594, 12.641], [5.433, 1.809, 7.043], [8.686, 4.574, 6.291], [0.132, 9.236, 13.579], [1.783, 9.259, 13.417], [0.133, 5.56, 12.179], [1.196, 0.878, 8.296], [8.039, 2.333, 11.795], [10.424, 8.464, 5.874], [10.075, 4.329, 15.53], [5.667, 0.13, 15.814], [7.333, 3.821, 16.357], [6.756, 1.801, 15.868], [10.092, 1.225, 22.029], [4.354, 0.181, 17.323], [5.092, 7.56, 20.115], [10.087, 5.307, 18.347], [6.034, 9.084, 13.687], [10.325, 3.713, 19.663], [6.688, 2.109, 19.36], [6.647, 8.978, 19.755], [6.592, 5.004, 23.417], [1.26, 2.376, 20.225], [4.844, 8.956, 23.782], [4.891, 2.327, 20.23], [4.844, 7.588, 22.311], [4.42, 5.09, 20.025], [3.088, 3.753, 21.831], [6.592, 6.471, 22.023], [10.096, 3.753, 21.834], [10.092, 5.002, 23.42], [3.09, 1.224, 22.026], [5.3, 4.252, 17.197], [4.839, 3.706, 23.782], [1.345, 8.952, 23.783], [0.506, 6.96, 15.977], [10.091, 6.472, 22.027], [8.536, 2.796, 20.054], [1.344, 3.705, 23.794], [1.341, 0.895, 23.844], [8.342, 0.899, 23.843], [1.617, 9.358, 17.366], [8.338, 6.15, 23.841], [6.599, 3.751, 21.834], [4.843, 0.897, 23.836], [5.363, 10.165, 18.9], [4.843, 2.338, 22.31], [6.6, 9.001, 21.828], [1.194, 0.99, 17.575], [1.341, 7.587, 22.309], [1.341, 6.149, 23.841], [8.343, 7.589, 22.309], [3.102, 3.131, 19.63], [8.064, 9.076, 18.219], [7.894, 7.237, 20.044], [8.187, 9.025, 13.864], [1.729, 4.798, 19.801], [10.092, 10.249, 23.414], [2.858, 6.378, 19.582], [6.593, 4.115, 18.846], [5.491, 2.068, 17.622], [3.094, 6.473, 22.027], [6.594, 10.252, 23.413], [10.094, 9.001, 21.827], [7.755, 0.311, 19.899], [6.262, 5.794, 19.887], [4.067, 8.283, 16.94], [1.341, 2.34, 22.318], [8.344, 2.342, 22.316], [3.091, 10.248, 23.413], [8.347, 3.707, 23.793], [9.572, 9.156, 16.07], [4.423, 5.701, 15.783], [3.091, 5.001, 23.418], [6.596, 1.223, 22.024], [2.93, 1.225, 18.541], [4.844, 6.149, 23.844], [8.346, 8.955, 23.784], [0.991, 4.79, 16.826], [3.091, 9.0, 21.826], [5.121, 3.201, 15.39], [9.533, 7.573, 14.761], [2.206, 6.456, 17.654], [3.813, 4.148, 14.54], [8.391, 4.761, 15.225], [2.165, 7.99, 16.414], [1.368, 7.546, 20.142], [10.086, 7.683, 18.58], [8.167, 1.096, 14.687], [2.845, 1.018, 16.062], [5.987, 7.836, 15.281], [8.95, 10.078, 11.723], [1.993, 1.694, 14.673], [5.771, 2.57, 12.815], [10.158, 0.16, 18.581], [5.818, 6.341, 17.719], [7.908, 1.289, 17.572], [3.441, 3.983, 17.835], [2.302, 8.639, 12.019], [2.42, 8.461, 14.67], [4.111, 4.857, 12.909], [2.174, 3.756, 15.318], [9.534, 10.389, 14.856], [0.64, 2.976, 17.807]]}, "structure_after_r2SCAN": {"cell_angstrom": [10.5, 10.5, 29.0], "elements": "O Si Si Si O O O Si O O O O O O O Si O O Si Si O O Si O O Si O O Si O Si O Si O Si O O O Si O O O O O Si Si O O O Si O O O O Si O O Si O O O O O Si O Si O Si Si Si O O O O O Hf O Hf O O Hf Hf Hf Hf Hf O O O Hf O O O O Hf O Hf O O O O O O O O O O O O O Hf O Hf Hf O Hf Hf O O O O Hf Hf O O O Hf O O Hf O Hf Hf Hf O O O Hf O O O O Hf O O Ti O Ti Ti Ti O Pr O O O Pr Ti O O O O O O O O O Ti O", "tags": "11101010011010101100010010001110100001111110111101101010100001010011101011112111111121212122222122121222122212212221111121112221112222112212212111111111111111111111111", "positions_angstrom": [[0.138, 0.692, 15.407], [4.892, 6.577, 16.207], [2.868, 5.006, 11.699], [6.634, 8.382, 7.414], [5.157, 0.343, 13.362], [3.826, 2.789, 8.729], [10.242, 1.353, 12.144], [9.465, 2.589, 8.181], [0.504, 2.255, 7.718], [9.368, 8.55, 10.391], [4.284, 8.72, 10.23], [0.215, 10.23, 7.675], [4.38, 7.991, 12.763], [9.564, 5.928, 5.994], [2.094, -0.046, 13.471], [0.152, 10.073, 6.04], [9.703, 6.212, 13.298], [6.761, 4.661, 11.329], [8.408, 1.641, 5.745], [4.251, 2.934, 7.189], [5.741, 6.997, 7.416], [3.15, 2.2, 13.306], [5.97, 5.375, 7.336], [7.142, 5.053, 6.273], [6.071, 6.956, 10.337], [5.689, 0.572, 6.007], [8.088, 7.968, 6.87], [10.138, 7.206, 8.305], [9.511, 2.527, 11.372], [1.54, 5.175, 12.632], [6.918, 5.623, 10.072], [8.391, 1.663, 7.379], [3.028, 2.281, 10.044], [6.766, 9.087, 8.856], [2.854, 0.858, 6.052], [1.548, 0.157, 5.38], [4.211, 0.313, 5.337], [1.69, 1.345, 9.785], [9.67, 7.098, 9.834], [7.567, 3.957, 13.68], [2.653, 3.686, 10.787], [8.092, 6.068, 15.694], [9.849, 4.046, 11.745], [4.683, 4.481, 6.89], [8.148, -0.548, 18.188], [3.494, 7.887, 11.405], [6.498, 9.263, 11.57], [9.438, 2.288, 9.755], [3.076, 2.492, 6.127], [6.942, 3.417, 12.307], [0.238, 6.335, 10.788], [6.43, 4.784, 8.772], [8.421, 6.075, 9.842], [9.149, 4.119, 7.785], [5.926, 8.567, 10.226], [2.651, 0.53, 7.663], [3.246, 6.352, 10.898], [9.586, 7.378, 6.771], [9.504, 0.503, 5.346], [8.792, 3.213, 5.346], [6.974, 1.133, 5.156], [3.976, 1.339, 10.985], [6.045, 9.573, 6.501], [4.452, 1.52, 12.519], [5.433, 1.809, 7.043], [8.686, 4.574, 6.291], [-0.144, 9.173, 13.37], [1.498, 8.983, 13.232], [0.031, 5.458, 12.126], [1.196, 0.878, 8.296], [7.905, 2.261, 11.698], [10.424, 8.464, 5.874], [9.884, 3.868, 15.508], [5.281, -0.604, 15.646], [7.022, 3.114, 16.23], [6.25, 1.206, 15.533], [9.605, 0.616, 21.754], [3.807, -0.534, 17.088], [4.583, 6.951, 19.849], [9.613, 4.686, 18.164], [5.814, 8.866, 13.78], [9.82, 3.077, 19.41], [6.206, 1.396, 19.052], [6.168, 8.367, 19.461], [6.105, 4.395, 23.143], [0.799, 1.793, 19.972], [4.357, 8.347, 23.508], [4.447, 1.736, 19.964], [4.357, 6.979, 22.037], [3.975, 4.465, 19.742], [2.601, 3.144, 21.557], [6.105, 5.862, 21.748], [9.609, 3.144, 21.56], [9.605, 4.393, 23.146], [2.603, 0.615, 21.752], [4.936, 3.647, 16.987], [4.352, 3.098, 23.508], [0.858, 8.343, 23.509], [0.176, 6.606, 16.08], [9.604, 5.863, 21.753], [8.071, 2.119, 19.784], [0.857, 3.097, 23.52], [0.854, 0.286, 23.57], [7.855, 0.29, 23.568], [1.723, 9.069, 17.025], [7.852, 5.541, 23.567], [6.112, 3.142, 21.56], [4.356, 0.288, 23.562], [4.959, 9.689, 18.664], [4.356, 1.729, 22.036], [6.113, 8.392, 21.554], [0.816, 0.452, 17.428], [0.855, 6.978, 22.034], [0.854, 5.54, 23.567], [7.856, 6.98, 22.035], [2.668, 2.54, 19.36], [7.601, 8.427, 17.937], [7.44, 6.625, 19.806], [7.926, 8.481, 13.809], [1.325, 4.22, 19.335], [9.605, 9.64, 23.14], [2.474, 5.856, 19.386], [6.163, 3.466, 18.656], [5.088, 1.498, 17.307], [2.607, 5.864, 21.752], [6.108, 9.644, 23.139], [9.607, 8.393, 21.553], [7.354, -0.366, 19.637], [5.824, 5.142, 19.652], [3.814, 7.723, 16.707], [0.854, 1.731, 22.044], [7.857, 1.733, 22.041], [2.604, 9.64, 23.139], [7.86, 3.098, 23.518], [9.337, 8.743, 15.95], [4.147, 5.2, 15.625], [2.604, 4.392, 23.144], [6.109, 0.614, 21.749], [2.545, 0.651, 18.39], [4.357, 5.54, 23.57], [7.859, 8.347, 23.51], [0.865, 4.217, 16.831], [2.604, 8.392, 21.552], [4.814, 2.746, 15.136], [9.064, 7.188, 14.72], [2.074, 5.928, 17.41], [3.548, 3.842, 14.322], [8.178, 4.221, 15.356], [1.829, 7.474, 16.177], [0.88, 6.92, 19.864], [9.512, 6.978, 18.38], [7.82, 0.545, 14.437], [2.632, 0.828, 15.919], [5.76, 7.279, 15.079], [8.677, 10.071, 11.734], [1.784, 1.405, 14.514], [5.539, 2.707, 12.529], [9.752, -0.475, 18.304], [5.555, 5.772, 17.534], [7.457, 0.594, 17.273], [3.022, 3.362, 17.526], [2.009, 8.482, 11.781], [1.939, 7.942, 14.417], [3.987, 4.787, 12.85], [1.894, 3.431, 15.096], [9.319, 10.032, 14.771], [0.291, 2.399, 17.604]]}, "notes_on_the_results": {"known_limit": "Where our DFT code holds a lanthanide's 4f shell in the core, it uses pslibrary's PAW files with an added f projector. That projector was set by agreement with VASP, so a repeat in VASP isn't wholly independent. "}, "run_times": ["melt and quench of 2 cells with the learned potential PET-MAD, 64 runs (167 atoms): 2,218 to 6,392 s each on 4 vCPUs (AMD EPYC, Intel Xeon).", "r²SCAN relaxation in our DFT code, 128 runs (167 atoms): 130 to 1,013 s each on 16 vCPUs (AMD EPYC, Intel Xeon).", "HSE06 single point in our DFT code, 4 runs (167 atoms): 500 to 757 s each on 16 vCPUs (AMD EPYC)."]}